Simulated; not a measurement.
{"step": "SiCl* + H* → HCl* + Si*", "face": "Mo₃Si(110)", "about": "Part of a network of reactions for the thermal atomic layer deposition of Mo3Si on itself. The slab was cut from the crystal at rev-vdW-DF2's lattice (a = 4.891 Å), and is 6.7 Å thick, with its lowest 44% of atoms held and Si outermost. In rev-vdW-DF2 it had the lowest surface energy of 15 endings of 5 low-index faces that aren't polar, each in its smallest cell, at chemical potentials midway between those of the film's equilibria with its two neighbouring solids. In rev-vdW-DF2's tests of this slab with Cl, CO and an adatom, a finer k-mesh than the energies' moved an energy of adsorption by up to 0.008 eV (0.5%), a wider cell (where the site was the same) by 0.005 eV (0.3%), and more held layers by 0.05 eV (3.1%), where the percentages are of those energies' mean size.", "method": "Plane-wave PAW DFT in our DFT code. rev-vdW-DF2 made the structures and vibrations, from starts that learned potentials proposed, and r²SCAN+rVV10, optB88-vdW and RPBE are single points on those structures. optB88-vdW is close kin to rev-vdW-DF2, so their agreement shows little, and RPBE has no dispersion, so it binds large fragments too weakly. A star marks what is adsorbed. Each fragment is alone in its cell on a clean face, where a film that grows is crowded and rough. Energies are electronic, with no zero-point energy unless they say so. The slab is Mo48Si24, with its lowest 32 atoms held, in a cell of 1.35 nm² by 22.5 Å, with a dipole correction. Its k-mesh is 2×2 shifted for structures and 3×3 shifted for energies, which are extrapolated from a Gaussian smearing of 0.2 eV. Each energy had a search for lower electronic states. rev-vdW-DF2's also tested for a magnet, and the other methods have spin only where it found one. Wavenumbers are with the slab held still, so by the reduced mass the stretch of a bond to one of its atoms is too low, by up to about half where that atom is much the lighter. Reactants and products are each at their lowest found, and apart, from runs that aren't among those timed here. Atoms count as bonded within 1.22 times the sum of their covalent radii plus 0.1 Å, and hollows of different stacking aren't told apart.", "search": "The learned potential PET-MAD began 36 scans and 80 guesses with the bonds half made, and refined the lowest. Another learned potential climbed from 32 copies of the lowest tops. DFT tried 1 of the lowest paths, and a lower one may exist. Moves between sites and conformers are taken to be faster than the step. One calculator jumped between all these structures, which is the likely cause of any warning on its trajectory's energy.", "known_errors": ["Against 15 barriers of small molecules on Ru, Rh, Ir and NiAl, derived from measurements (three are those of functionals that match molecular beams, one of them RPBE), the mean absolute error was 0.41 eV (46% of the mean size) in rev-vdW-DF2, 0.50 (55%) in r²SCAN+rVV10, 0.35 (39%) in optB88-vdW and 0.16 (18%) in RPBE. On average rev-vdW-DF2 put the 7 from the gas 0.56 eV (77%) too low, the 5 splittings on the surface 0.29 eV (31%) too low and the 3 recombinations 0.28 eV (22%) too high. In rev-vdW-DF2, 29 differences between them of over 0.2 eV (0.87 on average) were 58% off, and 86% had the right sign. So rev-vdW-DF2 missed our pass mark (0.2 eV and 25%, with differences under 50% off and 85% right in sign). RPBE met it. Trends between faces are barely tested. No measured case had a halogen, a precursor or a large ligand, or was on Mo or a silicide.", "A random 162 steps were searched again on PET-MAD alone, about three times as hard and from another seed. In rev-vdW-DF2 its top was over 0.1 eV lower (about 14% of a typical barrier) in 24, and that much higher in 11. Only 10 of the lower ones were converged saddles that lead to the products, and those were at most 0.5 eV lower.", "As a test of the program alone, VASP made r²SCAN+rVV10 single points on the same structures for 1099 steps of smaller fragments without spin. Its barriers differed from our DFT code's by a mean 0.004 eV (0.6% of their mean size), and by at most 0.03."], "outcome": "On the lowest proposed path DFT couldn't converge this step's saddle, so the barrier is only an estimate, which may be too high or too low. The top is no stationary point: DFT relaxed it with its reacting coordinates held where PET-MAD's path was highest, and with springs on any other bond within the adsorbate that was about to part. Its distances from the slab were held too, as a first relaxation slid away from that point or was otherwise unsound. ", "reaction_energy_eV": {"rev-vdW-DF2": 0.73, "r²SCAN+rVV10": 0.83, "optB88-vdW": 0.76, "RPBE": 0.84, "range": "0.11 eV, 14% of their mean size (0.10 eV without RPBE)", "signs": "agree"}, "in_rev-vdW-DF2": {"apart": {"SiCl*": "Si to 2 Mo and 2 Si", "H*": "H to 3 Mo", "HCl*": "no bond to the slab", "Si*": "Si to 3 Mo and 1 Si"}, "at_the_top": {"bonds_to_the_slab_Å": {"Si1–Si(s)": [2.4, 2.86], "Si1–Mo(s)": [2.47, 2.76, 2.84], "H3–Si(s)": [1.83]}, "own_bonds_Å": {"Cl2–H3": 1.7}, "bader_charge_e": -0.53, "bader_charges_e": {"Si1": -0.0, "Cl2": -0.49, "H3": -0.04}, "work_function_eV": {"clean": 4.7, "with_it": 5.12}, "d_band_centre_of_the_bonded_atoms_when_clean_eV": -0.36, "largest_move_of_a_slab_atom_Å": 0.1, "wavenumbers_cm-1": "792i 15i 95 133 162 236 302 469 630", "structure_Å": "Si1 0.00 0.00 0.89; Cl2 2.62 -0.67 2.26; H3 3.74 -0.56 1.00; Mo(s) -0.81 1.16 -1.58; Mo(s) 1.20 -0.27 -1.58; Mo(s) -1.24 -1.60 -0.54; Si(s) 1.20 1.91 0.10; Si(s) 1.19 -2.45 0.01; Si(s) 5.24 -0.93 0.01"}}, "run_times": ["a search for a fragment's poses with the learned potential PET-MAD (74 atoms): 114 s on 16 vCPUs (AMD EPYC).", "a search for a step's saddles with the learned potential PET-MAD (75 atoms): 2,750 s on 16 vCPUs (AMD EPYC).", "rev-vdW-DF2 search for a saddle and its ends in our DFT code, with the learned potential PET-MAD choosing the steps, 2 runs (75 atoms): 611 to 4,236 s each on 16 vCPUs (AMD EPYC).", "rev-vdW-DF2 relaxation of a slab in our DFT code (72 atoms): 31 s on 16 vCPUs (AMD EPYC).", "rev-vdW-DF2 single point on a slab in our DFT code, with a search for lower electronic states, 3 runs (72 to 75 atoms): 19 to 355 s each on 16 vCPUs (AMD EPYC).", "r²SCAN+rVV10 single point on a slab in our DFT code, with a search for lower electronic states, 2 runs (72 to 75 atoms): 95 to 173 s each on 16 vCPUs (AMD EPYC).", "optB88-vdW single point on a slab in our DFT code, with a search for lower electronic states, 2 runs (72 to 75 atoms): 30 to 66 s each on 16 vCPUs (AMD EPYC).", "RPBE single point on a slab in our DFT code, with a search for lower electronic states, 2 runs (72 to 75 atoms): 39 to 48 s each on 16 vCPUs (AMD EPYC).", "searches for saddles and their ends with a learned potential, and not DFT (75 atoms): 21 s on one shared H100.", "rev-vdW-DF2 relaxation of a held top in our DFT code, with the learned potential PET-MAD choosing the steps (75 atoms): 71 s on 16 vCPUs (AMD EPYC).", "rev-vdW-DF2 force constants of an adsorbate by finite differences in our DFT code (75 atoms): 279 s on 16 vCPUs (AMD EPYC)."]}